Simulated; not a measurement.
{"series": "(Cp)* → cyclo[CCHCHCHCH]* + H* (Cp is cyclopentadienyl, C5H5), on the clean faces of conductors", "what_changes": "the face", "about": "These values are gathered from the members' own records, and the series may have further members that aren't given here. A pair of members is compared in the methods that have both. The methods disagree on it if two put it in opposite orders, each by more than any stated margin, and it's otherwise too close to tell if one is within that margin. Signs are counted likewise. A percentage is null where the mean size is within the margin. Agreement between methods doesn't show that they're right.", "quantities": [{"quantity": "the reaction's energy, in eV", "methods_and_checks": ["Plane-wave PAW DFT. rev-vdW-DF2 made the structures and vibrations, from starts that learned potentials proposed, and r²SCAN+rVV10, optB88-vdW and RPBE are single points on those structures. optB88-vdW is close kin to rev-vdW-DF2, so their agreement shows little, and RPBE has no dispersion, so it binds large fragments too weakly. A star marks what is adsorbed. Each fragment is alone in its cell on a clean face, where a film that grows is crowded and rough. Energies are electronic, with no zero-point energy unless they say so. Against 9 binding energies of H, O and small molecules on Ru, Rh and Ir, derived from measurements, the mean absolute error was 0.33 eV (29% of the mean size) in rev-vdW-DF2, 0.49 (43%) in r²SCAN+rVV10, 0.33 (29%) in optB88-vdW and 0.29 (25%) in RPBE. In rev-vdW-DF2, all of them were too strong. RPBE's error is mostly that of NH₃ and two alkanes, which it binds too weakly or not at all. In rev-vdW-DF2, 7 differences between them of over 0.2 eV (0.61 on average) were 25% off, and 100% had the right sign. So rev-vdW-DF2 missed our pass mark (0.2 eV and 25%, with differences under 50% off and 85% right in sign). Trends between faces are barely tested. No measured case had a halogen, a precursor or a large ligand, or was on Mo or a compound."], "members": [{"member": "Al₃Sc(111)", "rev-vdW-DF2": 0.12, "r²SCAN+rVV10": 0.05, "optB88-vdW": 0.1, "RPBE": 0.31}, {"member": "Al₃Ta(110)", "rev-vdW-DF2": 0.9, "r²SCAN+rVV10": 0.96, "optB88-vdW": 0.85, "RPBE": 0.92}, {"member": "Al₃Ti(110)", "rev-vdW-DF2": 0.5, "r²SCAN+rVV10": 0.49, "optB88-vdW": 0.48, "RPBE": 0.67}, {"member": "C49-TiSi₂(021)", "rev-vdW-DF2": -0.24, "r²SCAN+rVV10": -0.32, "optB88-vdW": -0.09, "RPBE": 0.19}, {"member": "C54-TiSi₂(111)", "note": "(Cp)* moves an atom of the slab by 1.39 Å, so it doesn't simply lie on the face as that was cut. cyclo[CCHCHCHCH]* moves an atom of the slab by 1.14 Å, so it doesn't simply lie on the face as that was cut.", "rev-vdW-DF2": 0.05, "r²SCAN+rVV10": 0.1, "optB88-vdW": 0.19, "RPBE": 0.45}, {"member": "C54-TiSi₂(131)", "rev-vdW-DF2": 0.13, "r²SCAN+rVV10": 0.13, "optB88-vdW": 0.15, "RPBE": 0.32}, {"member": "Co(0001)", "rev-vdW-DF2": 0.62, "r²SCAN+rVV10": 0.69, "optB88-vdW": 0.66, "RPBE": 0.69}, {"member": "CoAl(110)", "rev-vdW-DF2": 0.2, "r²SCAN+rVV10": 0.3, "optB88-vdW": 0.15, "RPBE": 0.2}, {"member": "CoSi(100)", "rev-vdW-DF2": 0.32, "r²SCAN+rVV10": 0.24, "optB88-vdW": 0.4, "RPBE": 0.44}, {"member": "CoSi₂(110)", "rev-vdW-DF2": 0.38, "r²SCAN+rVV10": 0.28, "optB88-vdW": 0.4, "RPBE": 0.31}, {"member": "CoSi₂(111)", "rev-vdW-DF2": -0.11, "r²SCAN+rVV10": -0.14, "optB88-vdW": -0.13, "RPBE": -0.15}, {"member": "CsCl-type RuSi(110)", "rev-vdW-DF2": 0.36, "r²SCAN+rVV10": 0.33, "optB88-vdW": 0.3, "RPBE": 0.35}, {"member": "Cu(111)", "rev-vdW-DF2": 1.16, "r²SCAN+rVV10": 1.08, "optB88-vdW": 1.2, "RPBE": 1.2}, {"member": "D0₂₃-ZrAl₃(110)", "rev-vdW-DF2": 0.28, "r²SCAN+rVV10": 0.3, "optB88-vdW": 0.25, "RPBE": 0.3}, {"member": "HfN(100)", "rev-vdW-DF2": 0.37, "r²SCAN+rVV10": 0.07, "optB88-vdW": 0.23, "RPBE": 0.3}, {"member": "HfSi(210)", "rev-vdW-DF2": 0.02, "r²SCAN+rVV10": -0.01, "optB88-vdW": 0.13, "RPBE": 0.35}, {"member": "Ir(100)", "rev-vdW-DF2": 0.57, "r²SCAN+rVV10": 0.51, "optB88-vdW": 0.6, "RPBE": 0.62}, {"member": "Ir(111)", "rev-vdW-DF2": 0.6, "r²SCAN+rVV10": 0.56, "optB88-vdW": 0.66, "RPBE": 0.68}, {"member": "Ir(211)", "rev-vdW-DF2": 0.11, "r²SCAN+rVV10": -0.1, "optB88-vdW": 0.25, "RPBE": 0.51}, {"member": "IrAl(110)", "rev-vdW-DF2": 0.39, "r²SCAN+rVV10": 0.38, "optB88-vdW": 0.37, "RPBE": 0.34}, {"member": "IrSi(011)", "rev-vdW-DF2": 0.3, "r²SCAN+rVV10": 0.12, "optB88-vdW": 0.42, "RPBE": 0.39}, {"member": "MnP-type RhSi(011)", "rev-vdW-DF2": 0.29, "r²SCAN+rVV10": 0.2, "optB88-vdW": 0.28, "RPBE": 0.39}, {"member": "Mo(110)", "rev-vdW-DF2": -0.31, "r²SCAN+rVV10": -0.41, "optB88-vdW": -0.29, "RPBE": -0.27}, {"member": "Mo(111)", "rev-vdW-DF2": -0.03, "r²SCAN+rVV10": -0.14, "optB88-vdW": 0.03, "RPBE": 0.1}, {"member": "Mo(321)", "rev-vdW-DF2": -0.28, "r²SCAN+rVV10": -0.35, "optB88-vdW": -0.29, "RPBE": -0.28}, {"member": "Mo₃Si(110)", "rev-vdW-DF2": 0.0, "r²SCAN+rVV10": 0.02, "optB88-vdW": 0.1, "RPBE": 0.26}, {"member": "Mo₅Si₃(110)", "rev-vdW-DF2": -0.32, "r²SCAN+rVV10": -0.43, "optB88-vdW": -0.31, "RPBE": -0.31}, {"member": "NbSi₂(10-12)", "note": "cyclo[CCHCHCHCH]* moves an atom of the slab by 1.01 Å, so it doesn't simply lie on the face as that was cut.", "rev-vdW-DF2": -0.51, "r²SCAN+rVV10": -0.63, "optB88-vdW": -0.46, "RPBE": -0.25}, {"member": "Ni(111)", "rev-vdW-DF2": 0.67, "r²SCAN+rVV10": 0.68, "optB88-vdW": 0.72, "RPBE": 0.74}, {"member": "NiAl(100)", "rev-vdW-DF2": 0.23, "r²SCAN+rVV10": 0.15, "optB88-vdW": 0.21, "RPBE": 0.24}, {"member": "NiAl(110)", "rev-vdW-DF2": 0.32, "r²SCAN+rVV10": 0.31, "optB88-vdW": 0.28, "RPBE": 0.35}, {"member": "NiSi(010)", "rev-vdW-DF2": 0.31, "r²SCAN+rVV10": 0.28, "optB88-vdW": 0.25, "RPBE": 0.3}, {"member": "NiSi(111)", "rev-vdW-DF2": 0.35, "r²SCAN+rVV10": 0.31, "optB88-vdW": 0.28, "RPBE": 0.14}, {"member": "NiSi₂(111)", "rev-vdW-DF2": 0.08, "r²SCAN+rVV10": -0.07, "optB88-vdW": 0.13, "RPBE": 0.25}, {"member": "Ni₂Al₃(10-11)", "rev-vdW-DF2": 0.04, "r²SCAN+rVV10": 0.0, "optB88-vdW": -0.01, "RPBE": -0.03}, {"member": "Pt(111)", "rev-vdW-DF2": 0.78, "r²SCAN+rVV10": 0.66, "optB88-vdW": 0.89, "RPBE": 0.88}, {"member": "PtSi(011)", "rev-vdW-DF2": -0.09, "r²SCAN+rVV10": -0.19, "optB88-vdW": -0.17, "RPBE": -0.25}, {"member": "Rh(100)", "rev-vdW-DF2": 0.83, "r²SCAN+rVV10": 0.79, "optB88-vdW": 0.85, "RPBE": 0.87}, {"member": "Rh(111)", "rev-vdW-DF2": 0.69, "r²SCAN+rVV10": 0.66, "optB88-vdW": 0.74, "RPBE": 0.74}, {"member": "Rh(211)", "rev-vdW-DF2": 0.12, "r²SCAN+rVV10": -0.07, "optB88-vdW": 0.25, "RPBE": 0.53}, {"member": "RhAl(110)", "rev-vdW-DF2": 0.45, "r²SCAN+rVV10": 0.47, "optB88-vdW": 0.44, "RPBE": 0.54}, {"member": "Ru(0001)", "rev-vdW-DF2": 0.32, "r²SCAN+rVV10": 0.28, "optB88-vdW": 0.4, "RPBE": 0.4}, {"member": "Ru(10-11)", "rev-vdW-DF2": 0.01, "r²SCAN+rVV10": -0.04, "optB88-vdW": 0.06, "RPBE": 0.04}, {"member": "Ru(10-15)", "rev-vdW-DF2": -0.31, "r²SCAN+rVV10": -0.48, "optB88-vdW": -0.2, "RPBE": -0.02}, {"member": "RuAl(100)", "rev-vdW-DF2": 0.4, "r²SCAN+rVV10": 0.59, "optB88-vdW": 0.32, "RPBE": 0.44}, {"member": "RuAl(110)", "rev-vdW-DF2": 0.02, "r²SCAN+rVV10": -0.14, "optB88-vdW": 0.06, "RPBE": -0.01}, {"member": "ScSi(010)", "rev-vdW-DF2": 0.44, "r²SCAN+rVV10": 0.42, "optB88-vdW": 0.38, "RPBE": 0.47}, {"member": "TaSi₂(10-12)", "rev-vdW-DF2": -0.27, "r²SCAN+rVV10": -0.31, "optB88-vdW": -0.26, "RPBE": -0.14}, {"member": "TiN(100)", "rev-vdW-DF2": 1.65, "r²SCAN+rVV10": 1.47, "optB88-vdW": 1.56, "RPBE": 1.68}, {"member": "TiSi(210)", "rev-vdW-DF2": -0.05, "r²SCAN+rVV10": -0.07, "optB88-vdW": 0.05, "RPBE": 0.29}, {"member": "Ti₅Si₃(0001)", "note": "(Cp)* has no spin in r²SCAN+rVV10, which would make the slab a stronger magnet. Its energy includes rev-vdW-DF2's change with spin less the clean slab's, of -0.02 eV. (Cp)* had the program's warning on its electronic state: unconfirmed state. cyclo[CCHCHCHCH]* has no spin in r²SCAN+rVV10, which would make the slab a stronger magnet. Its energy includes rev-vdW-DF2's change with spin less the clean slab's, of -0.02 eV. cyclo[CCHCHCHCH]* had the program's warning on its electronic state: unconfirmed state. H* has no spin in r²SCAN+rVV10, which would make the slab a stronger magnet. Its energy includes rev-vdW-DF2's change with spin less the clean slab's, of -0.03 eV. H* had the program's warning on its electronic state: changed order, unconfirmed state.", "rev-vdW-DF2": -0.9, "r²SCAN+rVV10": -1.01, "optB88-vdW": -0.83, "RPBE": -0.69}, {"member": "W(110)", "rev-vdW-DF2": -0.29, "r²SCAN+rVV10": -0.45, "optB88-vdW": -0.25, "RPBE": -0.27}, {"member": "ZrSi₂(021)", "rev-vdW-DF2": -0.56, "r²SCAN+rVV10": -0.57, "optB88-vdW": -0.52, "RPBE": -0.41}, {"member": "hexagonal MoSi₂(10-11)", "rev-vdW-DF2": -0.62, "r²SCAN+rVV10": -0.72, "optB88-vdW": -0.6, "RPBE": -0.31}, {"member": "tetragonal MoSi₂(110)", "rev-vdW-DF2": -0.03, "r²SCAN+rVV10": -0.01, "optB88-vdW": -0.03, "RPBE": 0.02}, {"member": "tetragonal MoSi₂(112)", "note": "(Cp)* moves an atom of the slab by 1.29 Å, so it doesn't simply lie on the face as that was cut.", "rev-vdW-DF2": -0.09, "r²SCAN+rVV10": -0.15, "optB88-vdW": -0.03, "RPBE": 0.04}, {"member": "β-Mo₂N(001)", "rev-vdW-DF2": -0.19, "r²SCAN+rVV10": -0.19, "optB88-vdW": -0.14, "RPBE": -0.14}, {"member": "γ-TiAl(110)", "rev-vdW-DF2": -0.07, "r²SCAN+rVV10": -0.07, "optB88-vdW": 0.01, "RPBE": 0.5}, {"member": "δ-Ni₂Si(100)", "rev-vdW-DF2": 0.65, "r²SCAN+rVV10": 0.5, "optB88-vdW": 0.74, "RPBE": 0.62}, {"member": "ε-TaN(10-11)", "rev-vdW-DF2": -0.78, "r²SCAN+rVV10": -0.8, "optB88-vdW": -0.82, "RPBE": -0.88}, {"member": "η₂-CuAl(001)", "rev-vdW-DF2": 0.1, "r²SCAN+rVV10": 0.19, "optB88-vdW": 0.0, "RPBE": 0.16}, {"member": "θ-CuAl₂(001)", "rev-vdW-DF2": 0.01, "r²SCAN+rVV10": -0.12, "optB88-vdW": -0.06, "RPBE": 0.08}, {"member": "θ-CuAl₂(101)", "rev-vdW-DF2": 0.3, "r²SCAN+rVV10": 0.29, "optB88-vdW": 0.26, "RPBE": 0.31}]}, {"quantity": "the barrier, as the rise from the reactants to the highest of them, the top and the products, in eV"}]}